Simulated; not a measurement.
{"formula": "Zr2Ga3", "space_group": "Fdd2", "property": "dilute substitutional solute", "of": {"solute": "Al"}, "method": {"name": "r²SCAN supercell, relaxed in a fixed cell and corrected for its strain", "program": "dft", "known_error": "In pure non-magnetic metals, plain r²SCAN missed 22 measured heats of solution by 0.13 eV on average and up to 0.5, 32 changes of volume by 0.6 Å³ and up to 3.8, with transition metals' the worst, and 18 bindings with a vacancy by 0.07 eV and up to 0.2, and all three heats at saturation were 0.3 to 0.7 eV too high; no compound was checked."}, "notes": ["One atom of Al took the place of one of Ga or Zr in a supercell of 60 atoms that repeats every 9.5 Å, and the atoms were relaxed in the fixed cell. Each of three unlike sites was calculated.", "An element's sites are numbered in the order in which the structure lists them."], "structure": {"cell": {"a": 9.459, "b": 13.804, "c": 5.497}, "sites": [["Zr", "16b", 0.0714, 0.198, 0], ["Ga", "8a", 0, 0, 0.1412], ["Ga", "16b", 0.0703, 0.1169, 0.5093]], "relaxed_in": "r²SCAN", "starting_structure": "a calculated one from the Materials Project"}, "values": {"replaces": "Ga", "site": ["Ga", "8a", 0, 0, 0.1412], "heat_of_solution_from_its_element_eV": -0.5, "chemical_potential_of_the_replaced_atom_for_that_heat_from_its_element_eV": -0.53, "heat_of_solution_at_saturation_eV": 0.01, "change_of_volume_Å3_per_solute_atom": 0.7}, "ground_state": {"method": "r²SCAN", "program": "dft", "energy_above_hull_meV_per_atom": 0, "magnetic_order": "none"}, "notes_on_the_results": {"notes": ["Its heat of solution on Ga1 is −0.50 eV, counted from fcc Al (space group Fm-3m), so dissolving it gives off heat. That is for the growth of the host that favours the solute most, with a chemical potential, counted from the element at 0 K, of −0.53 eV for Ga, in equilibrium with solid ZrGa from the Materials Project. The heat would be −0.33 eV on Ga2 and 1.46 eV on Zr, in the growth that favours each. So those differences needn't be site preferences. The Al prefers the site of Ga1 to that of Zr by 2.06 eV where the host is grown poorest in Ga, and the site of Ga1 to that of Zr by 1.90 eV where it is poorest in Zr. At saturation the heat on Ga1 is 0.01 eV, with chemical potentials, counted from the elements at 0 K, of −0.45 eV for Al and −0.47 eV for Ga, in equilibrium with solid Zr₂Ga₂Al (structure by analogy). That heat depends on how stable solid Zr₂Ga₂Al really is, for which only a predicted structure was used. With little or no cost even then, it may dissolve far beyond the dilute limit, or form a compound that isn't listed.", "With the Al on Ga1, relaxing moves the nearest atoms: 4 Ga by 0.02 Å outwards on average; 4 Zr by 0.01 Å inwards. The Al ends 0.10 Å off the site, and as nearest neighbours has 4 Ga at 2.57 to 2.63 Å and 4 Zr at 2.89 to 2.95 Å. By the cell's stress and the host's bulk modulus, each atom of Al would swell the crystal by 0.7 Å³, or 4% of a mean atom's volume. This state has no moments, and no run started with one on the solute.", "On Ga2 the Al would change the volume by +1.1 Å³, and has 4 Ga at 2.59 to 2.73 Å and 6 Zr at 2.87 to 3.01 Å. On Zr it would change the volume by −2.9 Å³, and has 9 Ga at 2.82 to 3.23 Å and 4 Zr at 3.22 to 3.48 Å.", "No site between the atoms was calculated. Each cell was relaxed again after the Al had been pushed 0.3 Å off its place, so that no symmetry could hold it. That gained no more than 0.02 eV. A lower form may still have been missed. Zero-point motion and the entropy of vibrations are left out."]}, "run_times": {"this_property": ["Choice of a supercell: 3 s on 16 vCPUs (AMD EPYC).", "r²SCAN single point, 9 runs: from 13 s (10 atoms, 864 k-points) to 6.0 min (60 atoms, 144 k-points) on 16 vCPUs (AMD EPYC), summing to 21 min.", "r²SCAN relaxation in a fixed cell, 9 runs (60 atoms, 3×3×3 k-mesh): from 45 s (4 steps) to 2.2 min (5 steps) on 16 vCPUs, summing to 14 min.", "Together these used 9.3 vCPU-hours.", "Its runs, timed or not, include those on the perfect crystal, but not any shared ones behind its elements' energies and its competing phases."]}}